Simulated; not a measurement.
{"subject": "Zn₂SnO₄ with Ta on 6.25% of the Sn sites (7.7×10²⁰ cm⁻³)", "series": ["Dopants on 6.25% of the Sn sites of Zn₂SnO₄ (7.7×10²⁰ cm⁻³)", "Ta on Sn in Zn₂SnO₄"], "host": {"name": "Zn₂SnO₄", "space_group": "P4_122", "conventional_vectors_ang": {"a": [6.133, 0.0, 0.0], "b": [0.0, 6.133, 0.0], "c": [0.0, 0.0, 8.615]}, "about": "Its lattice was relaxed beforehand in our DFT code, with r²SCAN. It's an inverse spinel with its octahedral Zn and Sn ordered.", "conduction_edge_at": "Γ", "valence_edge_at": "0.56 of the way from Γ to Z"}, "cell": {"about": "One neutral dopant in a periodic cell with the undoped lattice, so the dopants form an ordered array, all of them substitutional, with no pairs, clusters or compensating defects. It doesn't show whether so much can be dissolved, or how much of it would be active in a real sample. In particular, one neutral dopant can't form a negative DX centre by taking another's electron.", "formula": "Zn32Sn15O64Ta", "nearest_dopants_apart_ang": 12.2, "vectors_ang": [[6.133, 6.133, 8.615], [6.133, -6.133, -8.615], [-6.133, 6.133, -8.615]]}, "structure": {"method": "r²SCAN in VASP 6.6.1 (our patched build), on a k-mesh of 3×3×3, through Γ, with our own optimiser. PBEsol first relaxed 6 starts with no symmetry in a cell of 56 atoms: the dopant on its site, with its neighbours moved out or in, with a bond broken in either of two ways, and shaken. r²SCAN then relaxed the lowest few there, each with the symmetry that it nearly had, and the best once more with no symmetry and a bond stretched. The lowest, and up to three others that might be lower at this concentration, were then relaxed in this cell. A form with less symmetry is taken only if it's lower by about 0.03 eV. In r²SCAN, a dopant whose valence differs from the replaced atom's began with a moment, and unless one is given lost it, or was lower without it. A hybrid's own relaxation, which wasn't run, might trap a carrier that this leaves free.", "site": "Sn site, beside 6 O", "point_group": "2", "keeps_the_site's_symmetry": true, "dopant's_move_ang": 0.08, "bonds_ang": ["O 1.918", "O 1.918", "O 2.002", "O 2.002", "O 2.111", "O 2.111"], "the_replaced_atom's_bonds_ang": ["O 2.035", "O 2.035", "O 2.080", "O 2.080", "O 2.112", "O 2.112"], "atoms_near_the_dopant_ang": ["Ta 0.000 0.000 0.000", "O 1.431 -1.276 -0.021", "O -1.431 -1.276 0.021", "O 0.087 0.250 1.985", "O -0.087 0.250 -1.985", "O 1.434 1.547 0.073", "O -1.434 1.547 -0.073", "Zn -3.087 0.062 0.005", "Zn 3.087 0.062 -0.005", "Zn 1.719 -1.356 2.201", "Zn -1.719 -1.356 -2.201", "Sn 1.626 1.741 2.137", "Sn -1.627 1.741 -2.137", "Zn -1.511 -2.974 1.125", "Zn 1.511 -2.974 -1.125", "Zn -1.539 0.212 3.245", "Zn 1.539 0.211 -3.245", "O 2.972 0.207 2.071", "O -2.972 0.207 -2.071", "O 0.165 -2.893 2.229", "O -0.166 -2.893 -2.229", "Zn -1.514 3.226 1.077", "Zn 1.514 3.226 -1.077", "O 3.126 0.216 -2.082", "O -3.126 0.216 2.082", "O 0.138 3.213 2.231", "O -0.138 3.213 -2.231"]}, "lattice_strain": {"method": "r²SCAN in VASP 6.6.1 (our patched build): the doped cell's stress, less the undoped cell's and corrected for the plane waves' cutoff and the forces left on its atoms, over the host's stiffness. This is the strain that would free the cell, to first order, averaged over the dopant's orientations. It includes the free carriers' own effect. The bands below are at the undoped lattice, and the gap's further change is the undoped host's under this strain, in r²SCAN.", "known_error": "Against measured lattices, for 17 dopants in Si, Ge, diamond, GaAs, GaSb and two oxides, the median error in the strain over the dopants' density was 0.25 Å³, or 9%, with every sign right, which passed our check. In those oxides, Nb's in SrTiO₃ was 1% too large, and Sn's in In₂O₃ 37% too small. It has no layered host.", "mean_linear_strain_percent": 0.127, "by_axis_percent": {"across c": 0.158, "along c": 0.066}, "linear_strain_over_the_dopants'_density_ang3": 1.65, "gap's_further_change_eV": -0.014}, "bands": {"method": "Each method is a self-consistent run in VASP 6.6.1 (our patched build) on the structure above, with a Gaussian smearing of 0.08 eV and no spin–orbit coupling. Our own script unfolds its orbitals by projecting them on the host's Bloch states. A doped cell's band edge is where most of the weight of the host's edge state has gone, so the dopant's own states may lie in the gap beyond it. Where the dopant splits degenerate states, an edge or valley is the mean of those that fold onto one k-point of the cell. Changes are from the same cell with no dopant, and an edge's own shift is against the mean potential at the cores of the host's atoms beyond the dopant's neighbours. A share on an atom is that of the weight within all the atoms' spheres. Carriers count as free where over half of their orbital (or 35%, if that gives a whole number of them) lies on the host's few states nearest the edge, or nearly all on its nearest dozen, and the edge itself holds some. Two filled orbitals that share one such state evenly count as one. The plane waves reach 430 eV, with the PAW files O_GW, Sn_d, Ta_pv and Zn_GW. The undoped host's Fermi surface for that many carriers comes from fine k-meshes of its primitive cell, in the same method, at 0 K, and gives the rigid bands' values. The unfolded band's shift and slope at one pair of k-points then give the values with the dopant, and those with the same carriers in a uniform background in its place. Those points lie away from the array's Bragg planes, on HSE06's surface for the nearest of 0.5, 1, 2 or 3 carriers in the cell. An ordered array also slows an orbital just by mixing in the host's states that it folds nearby, as a random alloy wouldn't. So the slope is divided by that which the same mixture of up to 14 of the nearest would have in the rigid bands. The Fermi level and the edges keep the array's repulsion between those states, except among nearly level ones, whose mean is taken. The optical mass is ne²/ε₀ωp², with ωp unscreened, so a measured plasma edge lies lower by about √ε∞. It has no enhancement by phonons. None of these functionals has the carriers' dynamical screening, which narrows a real doped crystal's gap, and only the hybrid has part of their exchange. The absorption edge is the lowest vertical transition that the carriers don't block, whether or not it's allowed, with no excitons or band tails. The band that holds no carriers is taken to shift as its edge does. The array folds host states near the conduction edge onto each other, and the dopant's self-consistent potential mixes them. The scattering potential is the root-mean-square matrix element between those that first become nearly level, about 1.11 eV from the edge and 0.63 Å⁻¹ apart, times the cell's volume. Where a second band is nearly level at the same wavevector, the mean includes the element with it too, which may be zero by symmetry. In the Born approximation the rate of scattering between them goes as its square. It isn't a mobility, and says nothing of scattering between other states. It's left out where the dopant mixes them strongly with further levels. Levels are from the doped cell's valence edge, and their ranges are over the k-points that were run. The dopant's own are the states with over a quarter of their weight on it, within the energies that were looked at.", "known_error": "The masses missed our check against measured plasma energies: for 10 pairs of host and dopant, HSE06's median error was 32%, and the meta-GGAs' 19 to 34%. In HSE06, Mo in In₂O₃ got no mass, and counts as a miss. P in Ge was within 1%, Sn in In₂O₃ about 10% too light, C in GaAs 45% too heavy, and Nb in SrTiO₃ 65% too light. Two labs' masses for Al in ZnO themselves differ by a factor of 1.8. The rise of the absorption edge, or of the Fermi level over the valence edge, missed our check: for 10 donors in oxides and GaN, HSE06's was always above the measured one, by a median of 0.24 eV, or 82%, and the meta-GGAs' by 0.23 to 0.29 eV. It had the right order in 39 of the 41 pairs of one lab's samples that differ by over 0.05 eV. The gap's narrowing by carriers missed our check: for Si in β-Ga₂O₃ and Zn in GaAs, HSE06 gave only about 12% of that inferred from measurements, and the meta-GGAs about 5%. In our tests on F in ZnO and Al in Si, a cutoff of 620 eV with finer grids moved the meta-GGAs' change of gap, Fermi level and mass by at most 1%. For Al in 54 atoms of Si, a finer k-mesh moved HSE06's by 3%, 1% and under 1%. The array's shape matters. For 147 dopants in two shapes of cell, scaled to one concentration, r²SCAN's change of gap differed by a median of 0.012 eV (28% of it), and for one in ten by over 0.04 eV, or more than its own size. Between two shapes of cell, for 120 donors and acceptors in r²SCAN, the dopant's effect on the Fermi level differed by a median of 0.006 eV (2% of its depth), and for one in ten by over 0.04 eV (9%). Its effect on the mass differed by under 4% of the mass for nine in ten. ", "r²SCAN, a meta-GGA": {"k_mesh": "3×3×3, through Γ", "spin": "It was run without spin.", "outcome": "Each dopant gives 1 free electron to the host's conduction band, or 7.7×10²⁰ cm⁻³.", "undoped_gap_eV": 2.006, "gap_change_eV": 0.068, "conduction_edge": {"shift_eV": 0.036, "weight_kept_percent": 98, "on_the_dopant_percent": 0.5}, "valence_edge": {"shift_eV": -0.032, "weight_kept_percent": 97, "on_the_dopant_percent": 0.0}, "free_electrons": {"with_the_dopant": {"fermi_level_above_the_conduction_edge_eV": 0.94, "fermi_level_above_the_valence_edge_eV": 3.014, "absorption_edge's_rise_eV": 1.001, "optical_mass_in_electron_masses": 0.406, "unscreened_plasma_energy_eV": 1.62}, "undoped_in_a_uniform_background": {"gap_change_eV": -0.01, "fermi_level_above_the_conduction_edge_eV": 0.969, "absorption_edge's_rise_eV": 0.952, "optical_mass_in_electron_masses": 0.398, "unscreened_plasma_energy_eV": 1.64}, "undoped_with_rigid_bands": {"fermi_level_above_the_conduction_edge_eV": 0.966, "absorption_edge's_rise_eV": 0.959, "optical_mass_in_electron_masses": 0.399, "optical_mass_by_axis": {"across c": 0.396, "along c": 0.403}, "unscreened_plasma_energy_eV": 1.63, "states_at_the_fermi_level_per_eV_cm3": 1.5e+21}, "rigid_bands'_change_with_spin_orbit_coupling": {"fermi_level's_depth_eV": 0.0, "optical_mass_percent": 0}}, "band_at_the_fermi_surface": {"slope_over_the_undoped_band's": 0.98, "with_only_the_seven_nearest_put_down_to_the_array": 0.98, "with_the_array's_own_slowing": 0.97, "weight_kept_percent": 98, "on_the_dopant_percent": 0.6, "mostly_in_its_shell": "d", "on_the_replaced_atom_when_undoped_percent": 1.3}, "scattering_potential_for_electrons_eV_ang3": 33.0, "dopant's_own_levels": [{"shell": "d", "lies": "in the conduction band", "mean_eV": 4.16, "range_eV": [3.85, 4.51], "filled_percent": 0, "on_the_dopant_percent": 59}], "energies_looked_at_eV": [-1.1, 5.6]}, "TASK, a meta-GGA made for band gaps": {"k_mesh": "3×3×3, through Γ", "spin": "It was run without spin.", "outcome": "Each dopant gives 1 free electron to the host's conduction band, or 7.7×10²⁰ cm⁻³.", "undoped_gap_eV": 2.894, "gap_change_eV": 0.051, "conduction_edge": {"shift_eV": 0.019, "weight_kept_percent": 98, "on_the_dopant_percent": 0.5}, "valence_edge": {"shift_eV": -0.032, "weight_kept_percent": 96, "on_the_dopant_percent": 0.0}, "free_electrons": {"with_the_dopant": {"fermi_level_above_the_conduction_edge_eV": 0.863, "fermi_level_above_the_valence_edge_eV": 3.808, "absorption_edge's_rise_eV": 0.904, "optical_mass_in_electron_masses": 0.426, "unscreened_plasma_energy_eV": 1.58}, "undoped_in_a_uniform_background": {"gap_change_eV": -0.028, "fermi_level_above_the_conduction_edge_eV": 0.893, "absorption_edge's_rise_eV": 0.855, "optical_mass_in_electron_masses": 0.414, "unscreened_plasma_energy_eV": 1.6}, "undoped_with_rigid_bands": {"fermi_level_above_the_conduction_edge_eV": 0.888, "absorption_edge's_rise_eV": 0.878, "optical_mass_in_electron_masses": 0.416, "optical_mass_by_axis": {"across c": 0.414, "along c": 0.421}, "unscreened_plasma_energy_eV": 1.6, "states_at_the_fermi_level_per_eV_cm3": 1.6e+21}}, "band_at_the_fermi_surface": {"slope_over_the_undoped_band's": 0.98, "with_only_the_seven_nearest_put_down_to_the_array": 0.97, "with_the_array's_own_slowing": 0.96, "weight_kept_percent": 96, "on_the_dopant_percent": 1.2, "mostly_in_its_shell": "d", "on_the_replaced_atom_when_undoped_percent": 1.5}, "scattering_potential_for_electrons_eV_ang3": 36.0, "dopant's_own_levels": [{"shell": "d", "lies": "in the conduction band", "mean_eV": 4.62, "range_eV": [4.29, 4.88], "filled_percent": 0, "on_the_dopant_percent": 63}], "energies_looked_at_eV": [-1.1, 6.4]}, "LAK, a meta-GGA made for gaps and bonding": {"k_mesh": "3×3×3, through Γ", "spin": "It was run without spin.", "outcome": "Each dopant gives 1 free electron to the host's conduction band, or 7.7×10²⁰ cm⁻³.", "undoped_gap_eV": 2.267, "gap_change_eV": 0.067, "conduction_edge": {"shift_eV": 0.036, "weight_kept_percent": 99, "on_the_dopant_percent": 0.5}, "valence_edge": {"shift_eV": -0.031, "weight_kept_percent": 96, "on_the_dopant_percent": 0.0}, "free_electrons": {"with_the_dopant": {"fermi_level_above_the_conduction_edge_eV": 0.92, "fermi_level_above_the_valence_edge_eV": 3.255, "absorption_edge's_rise_eV": 0.981, "optical_mass_in_electron_masses": 0.407, "unscreened_plasma_energy_eV": 1.62}, "undoped_in_a_uniform_background": {"gap_change_eV": -0.004, "fermi_level_above_the_conduction_edge_eV": 0.947, "absorption_edge's_rise_eV": 0.937, "optical_mass_in_electron_masses": 0.399, "unscreened_plasma_energy_eV": 1.63}, "undoped_with_rigid_bands": {"fermi_level_above_the_conduction_edge_eV": 0.945, "absorption_edge's_rise_eV": 0.939, "optical_mass_in_electron_masses": 0.399, "optical_mass_by_axis": {"across c": 0.398, "along c": 0.403}, "unscreened_plasma_energy_eV": 1.63, "states_at_the_fermi_level_per_eV_cm3": 1.5e+21}}, "band_at_the_fermi_surface": {"slope_over_the_undoped_band's": 0.98, "with_only_the_seven_nearest_put_down_to_the_array": 0.98, "with_the_array's_own_slowing": 0.97, "weight_kept_percent": 98, "on_the_dopant_percent": 0.6, "mostly_in_its_shell": "d", "on_the_replaced_atom_when_undoped_percent": 1.4}, "scattering_potential_for_electrons_eV_ang3": 32.0, "dopant's_own_levels": [{"shell": "d", "lies": "in the conduction band", "mean_eV": 4.35, "range_eV": [4.06, 4.74], "filled_percent": 0, "on_the_dopant_percent": 63}], "energies_looked_at_eV": [-1.1, 5.8]}, "no_result": {"HSE06": "It wasn't run in this cell."}, "agreement": "The methods agree on the number of free carriers. At the undoped lattice the gap widens in r²SCAN, TASK and LAK. Against the rigid bands', the optical mass changes by no more than 8% in r²SCAN, TASK and LAK."}, "run_times": ["PBEsol relaxation of a doped cell in VASP, 6 runs (56 atoms): 415 to 1,881 s each on 8 vCPUs (AMD EPYC, Intel Xeon).", "r²SCAN relaxation of a doped cell in VASP, 4 runs (56 to 112 atoms): 1,573 to 7,119 s each on 32 vCPUs (AMD EPYC).", "r²SCAN bands of the doped cell in VASP (112 atoms): 1,881 s on 32 vCPUs (Intel Xeon).", "r²SCAN bands of the undoped cell in VASP (112 atoms): 1,622 s on 32 vCPUs (AMD EPYC).", "r²SCAN bands of the undoped cell with carriers in a uniform background in VASP (112 atoms): 1,968 s on 32 vCPUs (AMD EPYC).", "TASK bands of the doped cell in VASP (112 atoms): 3,105 s on 32 vCPUs (AMD EPYC).", "TASK bands of the undoped cell in VASP (112 atoms): 1,733 s on 32 vCPUs (Intel Xeon).", "TASK bands of the undoped cell with carriers in a uniform background in VASP (112 atoms): 1,496 s on 32 vCPUs (Intel Xeon).", "LAK bands of the doped cell in VASP (112 atoms): 1,694 s on 32 vCPUs (AMD EPYC).", "LAK bands of the undoped cell in VASP (112 atoms): 1,839 s on 32 vCPUs (AMD EPYC).", "LAK bands of the undoped cell with carriers in a uniform background in VASP (112 atoms): 2,019 s on 32 vCPUs (AMD EPYC).", "r²SCAN stress of the doped cell in VASP (112 atoms): 3,401 s on 32 vCPUs (AMD EPYC).", "r²SCAN stress of the undoped cell in VASP (112 atoms): 1,840 s on 32 vCPUs (Intel Xeon)."]}